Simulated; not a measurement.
{"material": "amorphous SiO₂/largely crystalline HfO₂ with an oxide layer of 50% La and 50% Lu, at 10.9×10¹⁴ cations/cm²", "family": "thinner and thicker dipole layers between amorphous silica and largely crystalline hafnia", "design": {"dopant": "La", "codopant": "Lu", "share": 50, "cations": 12}, "added_cations_1e14_per_cm2": {"La": 5.44, "Lu": 5.44}, "method": "Learned potentials made this structure. NEP89 quenched the two films, and PET-MAD relaxed them, and then, with every mass set to 25 u, melted the middle of the stack at 5000 K, held it at 3200 K for 4.5 ps, cooled it to 1400 K in 9 ps and then to 100 K, and relaxed it. r²SCAN at 500 eV (PAW, Γ point, dipole correction) then relaxed it for up to 12 steps, towards 0.12 eV/Å. Atoms tagged 0 stayed where the potentials put them, and those tagged 2 moved as one body. The undoped stacks' and crystalline oxides' values were calculated beforehand in the DFT code, with the same PAW files. A threshold shift is the vacuum step of a blank, which is the same stack with a layer of HfO₂, less this stack's. The blank's layer has as many cations as this one. What HSE06 adds to the blank is taken from a blank with eight. No cell was tested for whether bonds still join the silica to the hafnia.", "check_against_measurements": "At this dose the method failed its check. With La, Al and Y, mean shifts from the blank were 0.37 V off, where predicting no shift gives 0.29, though the three came out in the measured order. From the stack with no layer, which wasn't the check's zero, they were 0.20 V off. The measured values were interpolated or scaled from other doses, and the other elements and quantities are unchecked at this one. Measured with La alone, in other stacks: −55 mV for each 10¹⁴/cm² (Suarez-Segovia et al., IEEE Electron Device Letters), and −0.35 V from a cap of unknown dose (Sato et al., VLSI Symposium 2008). No measured shift was compared for Lu.", "limits": "There is no silicon channel, gate metal or fixed charge, and the layer was put at the interface by hand. The potentials have no explicit long-range electrostatics. PET-MAD's energies favour large dipoles more than r²SCAN's do, so it probably exaggerates differences between layers. The slab's free faces can set its gap. The melt's height is fixed by an assumed volume for each oxide, which the added thickness mostly repeats.", "note": "This is one small glass. Its step scatters from glass to glass by 0.6 to 1.2 V, depending on the layer, so only the mean of many is a prediction. A state's shares are as the DFT code divides it among the atoms, and another division would give other shares.", "zero_of_the_shifts": "The blank only adds HfO₂ to HfO₂, which should shift nothing, yet its vacuum step lies 0.41 ± 0.05 V from that of the stack with no layer, for an unknown cause. So the zero of these shifts is unsure by about that much, and those from the blank were mostly more negative than the measured ones.", "threshold_shift_of_all_cells_V": {"mean": -0.626, "standard_error": 0.07, "cells": 127, "mean_from_the_stack_with_no_layer": -0.213}, "r2SCAN": {"vacuum_step_hafnia_less_silica_eV": -1.759, "slab_gap_eV": 4.456, "highest_filled_state_shares": {"O": 0.92, "Si": 0.0, "Hf": 0.02, "Lu": 0.05, "La": 0.01}, "lowest_empty_state_shares": {"O": 0.4, "Si": 0.0, "Hf": 0.59, "Lu": 0.0, "La": 0.01}, "threshold_shift_V": -0.787, "largest_force_left_eV_per_angstrom": 0.075, "dopants": {"La": {"effective_coordination_number": 5.84, "oxygen_bond_angstrom": 2.466, "share_of_its_oxygens_on_Si": 0.5, "share_of_its_oxygens_on_Hf": 0.56}, "Lu": {"effective_coordination_number": 4.96, "oxygen_bond_angstrom": 2.21, "share_of_its_oxygens_on_Si": 0.62, "share_of_its_oxygens_on_Hf": 0.33}}, "Si_O_Si_bridges": 36, "oxygens_on_one_Si": 24, "O_O_bonds": 0}, "structure_from_the_learned_potentials": {"cell_angstrom": [10.5, 10.5, 31.0], "elements": "O O Si O O O O Si Si O O Si O O O Si O O Si Si Si O O Si O O O Si O O Si Si O O O O O Si Si O O O Si Si O O Si O O Si O O O O O O O O O Si O Si Si O O O O Si Si O O Si Hf O O O Hf Hf O O O Hf O Hf O Hf Hf O O Hf Hf O O O O Hf O O O O Hf Hf O Hf Hf O O O O O O O O O Hf Hf Hf Hf O O O O O Hf O O Hf O O O O Hf O O O Hf Hf O O O Hf O O O Lu Lu O La O La O O O Lu O Lu O O O La Lu O O O O O O O La O La O La Lu", "tags": "100010111010110001101101111100110011101101010001000101011110010100001000112212121111212222222122211212122112112211121222122111111112122211221221111111111111111111111111111111", "positions_angstrom": [[0.672, 5.132, 11.868], [0.514, 7.755, 8.167], [7.578, 5.099, 6.205], [5.448, 2.96, 7.56], [8.535, 2.075, 13.008], [6.96, 9.418, 5.988], [3.12, 7.12, 14.45], [9.589, 5.163, 11.217], [3.145, 0.243, 9.716], [1.35, 4.02, 5.621], [9.662, 5.951, 17.218], [0.034, 3.964, 6.605], [2.16, 0.614, 10.924], [4.682, 0.961, 12.492], [3.249, 5.728, 5.851], [6.077, 6.374, 8.459], [7.47, 6.648, 5.632], [9.789, 6.073, 9.876], [7.923, 2.57, 11.637], [3.808, 7.034, 6.615], [9.412, 8.885, 14.448], [6.34, 3.192, 11.965], [5.039, 7.69, 5.786], [6.436, 3.061, 15.496], [3.012, 0.265, 19.627], [8.082, 9.366, 10.112], [7.602, 1.457, 10.53], [3.932, 7.266, 13.087], [6.71, 7.757, 7.892], [0.316, 5.029, 7.797], [7.954, 0.307, 9.424], [5.057, 2.499, 12.812], [4.504, 6.445, 7.989], [2.979, 3.756, 7.692], [6.29, 1.855, 18.422], [4.458, 9.937, 10.367], [8.908, 3.714, 10.972], [4.164, 3.02, 8.516], [4.921, 9.95, 11.907], [1.096, 7.831, 11.867], [4.05, 3.232, 5.368], [1.866, 6.175, 9.769], [5.555, 2.891, 5.953], [2.12, 0.85, 15.78], [9.461, 0.794, 8.799], [3.743, 1.508, 8.925], [9.966, 0.881, 7.27], [6.317, 9.387, 12.385], [0.534, 10.145, 6.957], [2.902, 4.169, 6.101], [2.411, 9.718, 8.696], [6.243, 6.401, 10.094], [6.595, 4.036, 5.441], [8.567, 9.505, 15.697], [0.008, 2.388, 6.993], [8.318, 8.081, 13.536], [3.184, 6.248, 11.966], [3.85, 8.886, 12.684], [10.052, 10.162, 13.725], [0.559, 6.25, 8.808], [9.084, 4.483, 6.04], [7.191, 0.871, 17.496], [1.488, 8.949, 7.611], [4.493, 3.92, 9.791], [8.576, 0.774, 6.46], [6.12, 1.372, 5.778], [6.996, 5.216, 7.741], [7.029, 0.372, 6.714], [1.636, 6.439, 11.365], [2.605, 8.134, 6.725], [6.599, 0.377, 8.339], [6.583, 7.89, 6.268], [6.997, 5.701, 20.238], [2.589, 9.186, 21.946], [6.493, 5.638, 25.624], [1.574, 0.39, 23.817], [6.845, 2.298, 20.297], [2.685, 9.137, 24.099], [0.087, 4.461, 14.658], [9.35, 3.888, 23.619], [1.371, 3.508, 18.18], [1.712, 9.275, 19.57], [6.421, 6.142, 18.399], [9.443, 3.881, 21.45], [4.05, 2.14, 25.588], [2.552, 7.937, 16.251], [0.098, 0.386, 25.205], [4.104, 0.39, 23.624], [9.299, 2.139, 25.579], [2.688, 2.139, 24.108], [7.934, 5.637, 24.096], [9.297, 5.642, 25.575], [6.494, 9.133, 25.624], [5.97, 4.128, 21.02], [1.241, 2.138, 25.632], [5.349, 0.384, 25.208], [4.101, 3.887, 23.624], [3.591, 4.0, 19.529], [8.408, 7.237, 19.792], [6.82, 3.885, 23.817], [3.81, 0.388, 21.43], [5.348, 7.385, 25.202], [8.786, 0.906, 17.773], [5.348, 3.886, 25.209], [7.936, 2.137, 24.101], [8.224, 5.639, 21.967], [0.193, 5.368, 21.232], [1.571, 3.888, 23.818], [0.562, 7.738, 20.244], [3.212, 7.706, 19.656], [9.348, 7.386, 23.612], [6.821, 0.386, 23.814], [5.172, 1.832, 21.198], [5.643, 6.902, 20.92], [3.961, 7.609, 21.562], [0.096, 3.887, 25.207], [0.673, 4.667, 16.621], [2.684, 5.639, 24.102], [1.24, 5.64, 25.626], [9.352, 0.391, 23.617], [1.892, 6.243, 17.202], [4.099, 7.385, 23.618], [6.493, 2.134, 25.628], [4.057, 3.707, 21.434], [2.794, 2.184, 22.004], [0.034, 10.43, 19.736], [9.259, 0.423, 21.283], [10.278, 2.356, 20.434], [8.183, 2.208, 21.989], [8.602, 5.951, 12.213], [1.304, 8.844, 17.683], [0.096, 7.387, 25.199], [7.687, 0.458, 20.204], [1.567, 7.388, 23.807], [4.051, 9.135, 25.574], [7.934, 9.136, 24.094], [10.458, 1.961, 18.382], [5.043, 9.34, 21.07], [6.818, 7.387, 23.806], [1.242, 9.134, 25.624], [9.545, 7.268, 21.425], [9.3, 9.138, 25.569], [4.049, 5.64, 25.579], [8.755, 9.088, 21.929], [7.499, 7.892, 11.435], [5.066, 5.045, 11.327], [0.794, 1.036, 16.743], [6.357, 8.527, 15.189], [7.08, 1.601, 15.982], [1.597, 9.973, 12.75], [4.397, 8.2, 16.777], [5.452, 6.748, 12.983], [6.646, 9.846, 17.397], [7.692, 4.994, 17.168], [3.126, 5.631, 21.837], [8.944, 5.992, 14.377], [8.182, 3.963, 19.755], [7.706, 4.007, 15.096], [2.523, 4.053, 15.756], [9.414, 1.728, 15.061], [3.686, 3.266, 17.425], [1.64, 1.668, 14.365], [3.853, 3.554, 12.61], [7.499, 6.734, 15.821], [2.297, 9.809, 15.247], [5.686, 3.841, 16.681], [9.578, 3.283, 17.085], [10.359, 7.704, 15.071], [1.86, 5.645, 19.616], [3.402, 1.42, 16.533], [9.485, 8.224, 17.64], [5.436, 2.577, 14.357], [5.525, 8.445, 18.894], [1.989, 3.71, 13.829]]}, "structure_after_r2SCAN": {"cell_angstrom": [10.5, 10.5, 31.0], "elements": "O O Si O O O O Si Si O O Si O O O Si O O Si Si Si O O Si O O O Si O O Si Si O O O O O Si Si O O O Si Si O O Si O O Si O O O O O O O O O Si O Si Si O O O O Si Si O O Si Hf O O O Hf Hf O O O Hf O Hf O Hf Hf O O Hf Hf O O O O Hf O O O O Hf Hf O Hf Hf O O O O O O O O O Hf Hf Hf Hf O O O O O Hf O O Hf O O O O Hf O O O Hf Hf O O O Hf O O O Lu Lu O La O La O O O Lu O Lu O O O La Lu O O O O O O O La O La O La Lu", "tags": "100010111010110001101101111100110011101101010001000101011110010100001000112212121111212222222122211212122112112211121222122111111112122211221221111111111111111111111111111111", "positions_angstrom": [[0.639, 5.1, 11.828], [0.514, 7.755, 8.167], [7.578, 5.099, 6.205], [5.448, 2.96, 7.56], [8.571, 2.152, 12.958], [6.96, 9.418, 5.988], [2.93, 7.154, 14.377], [9.564, 5.125, 11.168], [3.163, 0.234, 9.707], [1.35, 4.02, 5.621], [9.645, 6.007, 17.19], [0.034, 3.964, 6.605], [2.208, 0.615, 10.931], [4.733, 0.904, 12.474], [3.249, 5.728, 5.851], [6.077, 6.374, 8.459], [7.47, 6.648, 5.632], [9.776, 6.087, 9.863], [7.92, 2.57, 11.583], [3.808, 7.034, 6.615], [9.388, 8.91, 14.408], [6.339, 3.166, 11.91], [5.039, 7.69, 5.786], [6.437, 3.082, 15.443], [2.989, 0.428, 19.528], [8.127, 9.342, 10.054], [7.595, 1.402, 10.54], [3.847, 7.244, 13.078], [6.71, 7.757, 7.892], [0.316, 5.029, 7.797], [7.961, 0.294, 9.405], [5.063, 2.458, 12.761], [4.504, 6.445, 7.989], [2.979, 3.756, 7.692], [6.387, 1.967, 18.353], [4.477, 9.909, 10.319], [8.886, 3.692, 10.848], [4.164, 3.02, 8.516], [4.916, 9.895, 11.862], [1.054, 7.804, 11.832], [4.05, 3.232, 5.368], [1.864, 6.157, 9.755], [5.555, 2.891, 5.953], [2.126, 0.943, 15.693], [9.461, 0.794, 8.799], [3.743, 1.508, 8.925], [9.966, 0.881, 7.27], [6.302, 9.285, 12.316], [0.534, 10.145, 6.957], [2.902, 4.169, 6.101], [2.411, 9.718, 8.696], [6.244, 6.396, 10.092], [6.595, 4.036, 5.441], [8.478, 9.49, 15.624], [0.008, 2.388, 6.993], [8.368, 8.064, 13.448], [3.137, 6.198, 11.961], [3.818, 8.852, 12.625], [10.023, 10.207, 13.717], [0.559, 6.25, 8.808], [9.084, 4.483, 6.04], [7.243, 0.926, 17.44], [1.488, 8.949, 7.611], [4.505, 3.94, 9.774], [8.576, 0.774, 6.46], [6.12, 1.372, 5.778], [6.996, 5.216, 7.741], [7.029, 0.372, 6.714], [1.603, 6.413, 11.343], [2.605, 8.134, 6.725], [6.599, 0.377, 8.339], [6.583, 7.89, 6.268], [6.948, 5.879, 20.173], [2.56, 9.392, 21.883], [6.487, 5.853, 25.551], [1.568, 0.605, 23.745], [6.843, 2.475, 20.223], [2.679, 9.352, 24.027], [0.064, 4.478, 14.628], [9.344, 4.103, 23.546], [1.396, 3.588, 18.119], [1.674, 9.436, 19.463], [6.408, 6.246, 18.312], [9.406, 4.093, 21.37], [4.044, 2.355, 25.515], [2.458, 8.022, 16.164], [0.092, 0.601, 25.132], [4.098, 0.605, 23.551], [9.293, 2.354, 25.506], [2.682, 2.354, 24.036], [7.928, 5.852, 24.023], [9.291, 5.857, 25.502], [6.488, 9.348, 25.551], [5.97, 4.3, 20.992], [1.235, 2.353, 25.559], [5.343, 0.599, 25.136], [4.095, 4.102, 23.552], [3.589, 4.199, 19.466], [8.325, 7.453, 19.73], [6.814, 4.1, 23.744], [3.777, 0.576, 21.326], [5.342, 7.599, 25.129], [8.845, 0.928, 17.67], [5.342, 4.1, 25.137], [7.93, 2.351, 24.028], [8.183, 5.85, 21.891], [0.142, 5.584, 21.164], [1.565, 4.102, 23.745], [0.474, 7.942, 20.13], [3.138, 7.868, 19.591], [9.342, 7.601, 23.54], [6.815, 0.601, 23.741], [5.138, 2.01, 21.058], [5.559, 7.061, 20.8], [3.914, 7.807, 21.493], [0.09, 4.102, 25.134], [0.654, 4.733, 16.581], [2.678, 5.854, 24.029], [1.234, 5.855, 25.553], [9.346, 0.606, 23.544], [1.852, 6.332, 17.161], [4.093, 7.6, 23.545], [6.487, 2.349, 25.555], [4.052, 3.9, 21.359], [2.785, 2.379, 21.934], [0.067, 10.668, 19.71], [9.276, 0.646, 21.246], [10.255, 2.582, 20.371], [8.165, 2.421, 21.923], [8.559, 5.876, 12.173], [1.245, 8.97, 17.6], [0.09, 7.602, 25.126], [7.735, 0.666, 20.151], [1.561, 7.603, 23.734], [4.045, 9.35, 25.501], [7.928, 9.351, 24.021], [10.481, 2.044, 18.344], [4.998, 9.511, 20.976], [6.812, 7.602, 23.734], [1.236, 9.349, 25.551], [9.487, 7.482, 21.34], [9.294, 9.353, 25.496], [4.043, 5.855, 25.506], [8.749, 9.306, 21.872], [7.561, 7.866, 11.364], [5.068, 5.028, 11.349], [0.825, 1.164, 16.678], [6.321, 8.48, 15.092], [7.09, 1.629, 15.924], [1.546, 9.968, 12.707], [4.327, 8.267, 16.64], [5.357, 6.702, 13.076], [6.672, 9.908, 17.404], [7.693, 5.005, 17.158], [3.088, 5.823, 21.777], [8.945, 5.987, 14.328], [8.143, 4.164, 19.654], [7.714, 4.021, 15.058], [2.513, 4.147, 15.692], [9.429, 1.812, 15.024], [3.643, 3.36, 17.352], [1.635, 1.742, 14.283], [3.847, 3.496, 12.55], [7.493, 6.728, 15.751], [2.272, 9.894, 15.171], [5.668, 3.88, 16.607], [9.566, 3.364, 17.074], [10.367, 7.763, 15.048], [1.83, 5.802, 19.551], [3.427, 1.507, 16.424], [9.407, 8.288, 17.576], [5.453, 2.585, 14.298], [5.427, 8.528, 18.768], [1.989, 3.776, 13.76]]}, "run_times": ["melt and quench of 2 cells with the learned potential PET-MAD, 64 runs (174 atoms): 2,757 to 5,370 s each on 4 vCPUs (AMD EPYC, Intel Xeon).", "r²SCAN relaxation, 128 runs (174 atoms): 119 to 1,285 s each on 16 vCPUs (AMD EPYC, Intel Xeon).", "HSE06 single point, 3 runs (174 atoms): 583 to 1,109 s each on 16 vCPUs (AMD EPYC, Intel Xeon)."]}